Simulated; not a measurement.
{"formula": "Mg4RhPd", "space_group": "P4/mmm", "property": "surface energy and work function", "of": {"face": "(1 0 0)", "termination": "half a plane of Mg2Pd, with Mg2Rh at 1.59 Å beneath it as cut"}, "method": {"name": "r²SCAN on a slab", "program": "dft", "known_error": "In our r²SCAN tests, work functions were 0.2 eV too low on average and up to 0.7 (37 faces of 16 crystals), and five elements' mean surface energies within 21% of measurement; compounds' are untested."}, "notes": ["The surface stress is rough: in our test on one face of a metal, it went from 0.8 to 1.9 N/m with the mesh and the thickness.", "The cut leaves half of one plane on each side, and a face that ends in a whole plane can have very different values.", "The cut breaks 24.5 Mg–Mg (3.12 to 3.19 Å), 12.3 Mg–Pd (2.72 Å) and 12.3 Mg–Rh (2.67 Å) bonds per nm², for the two new faces together.", "The slab is bare and stoichiometric. A learned potential (PET-OMat) chose its cut and starting positions, from which r²SCAN relaxed it. A reconstruction may have been missed, and no other thickness was tried."], "values": {"surface_energy_J_per_m2": 1.4, "work_function_eV": 3.67, "tensile_surface_stress_averaged_over_directions_N_per_m": 1.5, "outer_atoms_move_out_from_slab_middle_A": {"Mg": {"least": -0.14, "greatest": 0.01}, "Pd": -0.08}}, "structure": {"cell": {"a": 3.189, "c": 10.238}, "sites": [["Mg", "2g", 0, 0, 0.3512], ["Mg", "2h", 0.5, 0.5, 0.1402], ["Rh", "1a", 0, 0, 0], ["Pd", "1d", 0.5, 0.5, 0.5]], "relaxed_in": "r²SCAN", "starting_structure": "a calculated one from the Alexandria database", "slab": {"atoms": 60, "thickness_A": 15.9, "surface_cell": {"a": 3.19, "b": 20.48, "gamma": 90.0}}}, "ground_state": {"method": "r²SCAN", "program": "dft", "energy_above_hull_meV_per_atom": 8, "magnetic_order": "none"}, "notes_on_the_results": {"notes": ["Relaxing forms new Mg–Rh bonds of 2.69 Å in place of severed ones.", "Another cut of this face gives 1.47 J/m², as the mean of its two sides.", "Another cut of this face gives 1.4 J/m²."]}, "run_times": {"this_property": ["The learned potential PET-OMat, first guess at the structure, which DFT may not use (6 atoms): 12 s on 4 vCPUs (AMD EPYC).", "The learned potential PET-OMat, screening and relaxations of candidate slabs, 3 runs (at most 112 atoms): from 52 s (1 face) to 4.8 min (13 faces) on 16 vCPUs (AMD EPYC), summing to 7.0 min.", "r²SCAN relaxation in a fixed cell, 5 runs (cell with vacuum): from 39 s (12 atoms, 144 k-points, 4 steps) to 3.3 min (60 atoms, 24 k-points, 5 steps) on 16 vCPUs, summing to 9.3 min.", "r²SCAN single point, 4 runs: from 31 s (6 atoms, 2,023 k-points) to 44 s (6 atoms, 2,244 k-points) on 4 vCPUs (Intel Xeon), summing to 2.7 min.", "r²SCAN single point, 5 runs: from 20 s (12 atoms, 1,071 k-points) to 3.0 min (60 atoms, 51 k-points, cell with vacuum) on 16 vCPUs (Intel Xeon), summing to 7.7 min.", "Together these used 6.6 vCPU-hours.", "These runs were for 5 cuts of its faces together."]}}